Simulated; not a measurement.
{"formula": "Sr6RhPt", "space_group": "Amm2", "property": "one free layer's structure and bands, and the energy to peel it off the crystal", "method": {"name": "r²SCAN+rVV10", "program": "dft", "known_error": "In our tests its exfoliation energies lay within the wide scatter of measurements for three crystals and 35% under the one measurement for a fourth, and of gapless layers only graphene has been compared, whose work function it put 0.3 eV too low."}, "notes": ["The layer is polar, so its work functions are for its lower face and then its upper one, by the heights in its structure.", "The layer's values leave out spin–orbit coupling.", "The layer was relaxed with about 14 Å of vacuum between its images, keeping its symmetry, and wasn't tested for distortions or unstable vibrations. Its cell is converged to about 0.3% by its stress, with any steps made between relaxations in fixed cells.", "The space group and the ground state are the bulk crystal's, as are the sizes of the errors in the later notes, though their warnings about the method hold for the layer too."], "caution": "Some of these results are doubtful; see the notes after them.", "structure": {"free_layer": {"layer_group_in_its_standard_setting": "pmm2", "cell": {"a": 4.262, "b": 10.026, "gamma": 90.0}, "columns": ["element", "x", "y", "height_Å"], "atoms": [["Sr", 0.0, 0.0, -2.267], ["Sr", 0.5, 0.3216, -1.363], ["Sr", 0.5, 0.6784, -1.363], ["Sr", 0.0, 0.1746, 1.289], ["Sr", 0.0, 0.8254, 1.289], ["Sr", 0.5, 0.5, 2.267], ["Rh", 0.5, 0.0, -0.218], ["Pt", 0.0, 0.5, 0.165]], "relaxed_in": "r²SCAN+rVV10"}, "bulk_crystal": {"cell": {"a": 10.026, "b": 4.262, "c": 13.859}, "sites": [["Sr", "2a", 0, 0, 0], ["Sr", "2b", 0.5, 0, 0.1748], ["Sr", "4c", 0.1762, 0, 0.7405], ["Sr", "4c", 0.3188, 0, 0.4374], ["Rh", "2a", 0, 0, 0.3478], ["Pt", "2b", 0.5, 0, 0.8309]], "relaxed_in": "r²SCAN+rVV10", "starting_structure": "a calculated one from the Open Quantum Materials Database"}}, "values": {"exfoliation_energy_meV_per_Å2": 46.8, "exfoliation_energy_meV_per_atom": 250, "layer_band_gap_eV": 0.0, "layer_states_at_fermi_level_per_eV_per_atom": 0.37, "layer_work_function_eV": [2.82, 2.81], "layer_step_in_vacuum_level_eV": 0.01, "layer_magnetic_order": "none", "layer_thickness_between_outermost_nuclei_Å": 4.53, "layer_strain_when_freed_percent": 0.0, "layer_spacing_in_the_crystal_Å": 6.93, "shortest_contact_between_layers_Å": 4.32}, "ground_state": {"method": "r²SCAN+rVV10", "program": "dft", "energy_above_hull_meV_per_atom": 18, "magnetic_order": "none"}, "notes_on_the_results": {"notes": ["Those differ slightly, which adds to the error of any difference between the runs, and can by itself fail a check.", "The shortest contact between the crystal's layers is Sr–Sr, which may be partly a chemical bond, unlike those in the van der Waals crystals of our tests.", "The remaining notes are on the crystal's structure and ground state.", "Another structure of this formula, one from Alexandria in space group P-31c, lies 6 meV per atom below the crystal."]}, "run_times": {"this_property": ["r²SCAN+rVV10 single point, 10 runs (8 atoms, 780 k-points): 24 to 74 s each on 16 vCPUs (AMD EPYC), summing to 7.7 min.", "r²SCAN+rVV10 single point, 2 runs (8 atoms, 78 k-points, cell with vacuum): 1.9 min each on 4 vCPUs (AMD EPYC).", "r²SCAN+rVV10 single point, 2 runs (8 atoms, 78 k-points, spin-polarised, cell with vacuum): 2.4 to 2.7 min each on 16 vCPUs (AMD EPYC).", "r²SCAN+rVV10 relaxation in a fixed cell (8 atoms, 78 k-points, cell with vacuum, 7 steps): 3.0 min on 16 vCPUs (AMD EPYC).", "r²SCAN+rVV10 single point with band energies (8 atoms, 78 k-points, bands at 84 k-points, cell with vacuum): 62 s on 16 vCPUs (AMD EPYC).", "Together these used 4.7 vCPU-hours."]}}